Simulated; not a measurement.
{"formula": "Sr2CdUO6", "space_group": "P2_1/c", "property": "spin–orbit splittings at the band edges", "method": {"name": "r²SCAN with spin–orbit coupling", "program": "dft", "known_error": "In our tests on 11 semiconductors with no atom heavier than tellurium, r²SCAN's split-off energies were typically 5% under the measured ones (in Carrier and Wei, arXiv:cond-mat/0403409), while its gaps are usually too narrow, and its spin splittings have had only one test against measurement (Sakano et al., arXiv:1205.3005)."}, "notes": ["The bands, and so the gap, were made self-consistent with spin–orbit coupling, with no atom moved.", "The crystal has an inversion, which with time reversal keeps every level twofold, so no band's spins are split.", "Coordinates of k are in the reciprocal axes of the conventional cell.", "The remaining notes are on the crystal's structure and ground state.", "Where empty 5f levels set the gap, that in r²SCAN can be far narrower than a hybrid functional's, and we haven't tested it against measurement.", "With spin–orbit coupling a gap in r²SCAN is usually too narrow, so it needn't be nearer the real one than the gap without."], "values": {"r²SCAN_gap_without_the_coupling_eV": 2.15, "r²SCAN_gap_with_the_coupling_eV": 1.87, "valence_top_at": "zone-boundary point k = (0, 0.5, 0.5)", "conduction_bottom_at": "zone-boundary point k = (0.5, 0.5, −0.5)", "valence_spin_splitting_meV": 0, "valence_spin_splitting_coefficient_α_eV_Å": 0, "conduction_spin_splitting_meV": 0, "conduction_spin_splitting_coefficient_α_eV_Å": 0}, "structure": {"cell": {"a": 5.902, "b": 6.06, "c": 10.219, "beta": 124.8}, "sites": [["Sr", "4e", 0.2344, 0.0493, 0.7476], ["Cd", "2a", 0, 0, 0], ["U", "2d", 0.5, 0, 0.5], ["O", "4e", 0.1677, 0.19, 0.4526], ["O", "4e", 0.2547, 0.7191, 0.4424], ["O", "4e", 0.3637, 0.0391, 0.2633]], "relaxed_in": "r²SCAN", "starting_structure": "a calculated one from the Materials Project"}, "ground_state": {"method": "r²SCAN", "program": "dft", "energy_above_hull_meV_per_atom": 2, "magnetic_order": "none"}, "notes_on_the_results": {"notes": ["Without the coupling, neither edge is a threefold level that lies clear of the other bands, so no split-off energy is given."]}, "run_times": {"this_property": ["r²SCAN+SOC single point with band energies (20 atoms, 36 k-points, with a search for the band edges over many further k-points): 6.3 min on 16 vCPUs (AMD EPYC)."]}}